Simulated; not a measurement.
{"formula": "TaRh2Pt3", "space_group": "Fddd", "property": "relaxed structure and formation energy", "method": {"name": "r²SCAN", "program": "dft", "known_error": "On alloys and other crystals with few anions or none in our tests, it missed measured formation enthalpies by 0.05 eV per atom and volumes by 1.5% on average. Its competing phases and elements may have used any of our builds. Put on one zero, their energies agreed within 0.13 meV per atom in nine of ten, but about one magnetic run in fifty ended in another state."}, "notes": ["A learned potential took the relaxation's first steps, and DFT finished it. No distortion of lower symmetry was looked for, except any that an order of spins or orbitals brings, so the crystal may be unstable against one.", "The values with spin–orbit coupling rest on a further run, with no atom moved. All the others leave it out.", "The hull is built from a list of measured and predicted phases of these elements, in the same method. Most of those were relaxed by a learned potential and then loosely by DFT, which in a few left the potential's cell as it was.", "In our tests the cohesive energies of 22 transition metals missed by 0.4 eV per atom on average, and a compound carries its elements' errors in proportion.", "The states at the Fermi level are averaged over about 0.1 eV.", "A label such as Pt1 counts that element's sites, in the structure's order.", "The formation energy is relative to bcc Ta, fcc Rh and fcc Pt.", "Our list of phases has no other structure of this formula, so none was compared."], "structure": {"origin_choice": 2, "cell": {"a": 5.54, "b": 7.796, "c": 16.682}, "sites": [["Ta", "8a", 0.125, 0.125, 0.125], ["Rh", "16g", 0.125, 0.125, 0.46], ["Pt", "8b", 0.125, 0.125, 0.625], ["Pt", "16g", 0.125, 0.125, 0.2939]], "relaxed_in": "r²SCAN", "before_relaxation": {"source": "a calculated one from the Alexandria database", "space_group": "Fddd", "origin_choice": 2, "cell": {"a": 5.586, "b": 7.857, "c": 16.828}, "sites": [["Ta", "8a", 0.125, 0.125, 0.125], ["Rh", "16g", 0.125, 0.125, 0.4599], ["Pt", "8b", 0.125, 0.125, 0.625], ["Pt", "16g", 0.125, 0.125, 0.2938]]}}, "values": {"formation_energy_eV_per_atom": -0.482, "energy_above_hull_meV_per_atom": 67, "cohesive_energy_eV_per_atom": 6.46, "band_gap_eV": 0.0, "states_at_fermi_level_per_eV_per_atom": 0.84, "unenhanced_sommerfeld_coefficient_mJ_per_K2_per_mol_of_atoms": 1.99, "density_g_per_cm3": 17.92, "volume_Å3_per_atom": 15.01, "magnetic_order": "none", "formation_energy_with_spin_orbit_eV_per_atom": -0.477, "band_gap_with_spin_orbit_eV": 0.0, "states_at_fermi_level_with_spin_orbit_per_eV_per_atom": 0.86, "dimensions_of_bonding": 3, "is_polar": false, "nearest_neighbours_Å": {"Rh–Rh": 2.74, "Pt–Pt": 2.75, "Ta–Pt": 2.75}, "neighbours": {"Ta": "8 Pt (4 at 2.75, 2 at 2.77 and 2 at 2.82 Å) and 4 Rh at 2.78 Å [cuboctahedron]", "Rh": "2 Rh at 2.74 Å, 8 Pt (1 at 2.75, 5 at 2.77 and 2 at 2.78 Å) and 2 Ta at 2.78 Å [cuboctahedron]", "Pt1": "4 Pt at 2.75 Å, 6 Rh (2 at 2.75 and 4 at 2.78 Å) and 2 Ta at 2.77 Å [cuboctahedron]", "Pt2": "3 Ta (2 at 2.75 and 1 at 2.82 Å), 4 Pt (2 at 2.75 and 2 at 2.80 Å) and 5 Rh at 2.77 Å [cuboctahedron]"}, "lowest_mixture_of_other_formulas": [{"formula": "TaRh2Pt6", "space_group": "P4_2/mnm", "share_of_atoms": 0.6, "formation_energy_eV_per_atom": -0.434, "structure_is_from": "Alexandria"}, {"formula": "TaRh2Pt", "space_group": "P4/mmm", "share_of_atoms": 0.4, "formation_energy_eV_per_atom": -0.722, "structure_is_from": "OQMD"}], "energy_above_that_mixture_meV_per_atom": 67}, "notes_on_the_results": {"notes": ["No lower state came from starting with parallel or opposed spins."]}, "run_times": {"relaxation_and_ground_state": ["The learned potential PET-MAD, first guess at the structure, which DFT may not use (12 atoms): 15 s on 4 vCPUs (AMD EPYC).", "r²SCAN single point, 17 runs (12 atoms): from 16 s (189 k-points, light settings) to 73 s (189 k-points, spin-polarised, light settings) on 4 vCPUs (Intel Xeon), summing to 11 min.", "r²SCAN single point, 4 runs (spin-polarised, light settings): from 18 s (24 atoms, 120 k-points) to 25 s (12 atoms, 189 k-points) on 16 vCPUs, summing to 83 s.", "r²SCAN relaxation (12 atoms, 240 k-points, 5 steps): 9 s on 16 vCPUs (AMD EPYC).", "r²SCAN single point with band energies (12 atoms, 256 k-points, bands at 206 k-points): 24 s on 16 vCPUs (Intel Xeon).", "r²SCAN single point with density of states (12 atoms, 96 k-points, 768-point k-mesh for the density of states): 19 s on 16 vCPUs (Intel Xeon).", "r²SCAN+SOC single point with density of states (12 atoms, 96 k-points, 768-point k-mesh for the density of states): 23 s on 16 vCPUs (AMD EPYC).", "Together these used 87 vCPU-minutes."]}}